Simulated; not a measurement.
{"formula": "HfZrGe", "space_group": "I4/mmm", "property": "Bader charges", "method": {"name": "r²SCAN, with Bader's analysis of the density", "program": "our DFT code", "known_error": "In our tests on over 100 crystals, our DFT code's and VASP's mean charges of an element differed by 0.01 e in the median, and by about 0.3 e at most, in perchlorates, where our DFT code's match a calculation with all the electrons."}, "notes": ["A Bader charge is not an oxidation state: in a salt it's usually smaller, and in an alloy it also counts how the atoms share the space.", "Our own script averages the atoms' charges, and gives any maximum of the density on a bond between two like atoms of a non-metal or metalloid to those atoms.", "Electrons between the atoms, as in an electride, count as an atom's unless the density has a maximum there.", "The values leave out spin–orbit coupling."], "structure": {"cell": {"a": 3.931, "c": 15.317}, "sites": [["Hf", "4c", 0, 0.5, 0], ["Zr", "4e", 0, 0, 0.1793], ["Ge", "4e", 0, 0, 0.363]], "relaxed_in": "r²SCAN", "starting_structure": "a calculated one from the Alexandria database"}, "values": {"mean_charges_e": {"Hf": 0.57, "Zr": 1.35, "Ge": -1.91}, "mean_basin_volumes_Å3": {"Hf": 17.3, "Zr": 16.6, "Ge": 25.3}}, "ground_state": {"method": "r²SCAN", "program": "our DFT code", "energy_above_hull_meV_per_atom": 84, "magnetic_order": "none"}, "notes_on_the_results": {"notes": ["The remaining notes are on the crystal's structure and ground state.", "The crystal lies 84 meV per atom above another structure of this formula, one from Alexandria in space group P-62m."]}, "run_times": {"this_property": ["Our DFT code, r²SCAN single point with Bader charges (6 atoms, 800 k-points): 32 s on 4 vCPUs (Intel Xeon)."]}}